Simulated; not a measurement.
{"formula": "Na2Ag2NpSe4", "space_group": "C2/m", "property": "refractive index and optical absorption", "method": {"name": "r²SCAN by independent particles, moved to HSE06's gap, without excitons, local fields, phonons or spin–orbit coupling", "program": "dft", "known_error": "We have no test on magnets, and in our tests on 54 other crystals with direct gaps over 1.2 eV, it missed the refractive index measured below the gap by 3% on average."}, "notes": ["In a magnet one shift for all transitions is crude, and those within an ion's own shell, which colour many such crystals, are missing. With Np, spin–orbit coupling could lower the edge by anything from almost nothing to about 1.2 eV, and no value from this spectrum is corrected for that. If p, d or f levels of Np form a band edge, spin–orbit coupling mixes them, which can brighten a weak or forbidden transition, though not one that parity forbids, and can shrink the spread between polarisations. r²SCAN misplaces the f levels of Np, so the transitions from or to them are unreliable.", "Spin–orbit coupling, which is left out, splits a partly filled f shell, and may change the gap and this spectrum markedly.", "The onsets share the error of HSE06's gap. We have no test on such magnets, and in our tests on four magnetic dioxides of actinides HSE06 missed the measured gap by 0.3 eV on average.", "The remaining notes are on the crystal's structure and ground state.", "A partly filled 5f shell has several states in r²SCAN, and a calculation can end in one that is up to 0.1 eV per atom above the lowest, with another gap and another ranking of the magnetic orders.", "The ground state's moments on neptunium are the spins alone, without the orbital moments that spin–orbit coupling brings. The real moments on neptunium, and their order, may be quite different, or they may vanish.", "r²SCAN puts the filled 5f levels of neptunium too high and the empty ones too low, so the real gap may be much wider than r²SCAN's.", "r²SCAN can choose the wrong magnetic order, or give one to a crystal that really has none."], "structure": {"cell": {"a": 15.309, "b": 4.168, "c": 7.753, "beta": 116.64}, "sites": [["Na", "4i", 0.1434, 0, 0.5553], ["Ag", "4i", 0.3195, 0, 0.0244], ["Np", "2a", 0, 0, 0], ["Se", "4i", 0.2076, 0, 0.2202], ["Se", "4i", 0.4943, 0, 0.7393]], "relaxed_in": "r²SCAN", "starting_structure": "a calculated one from the Alexandria database"}, "values": {"refractive_index_at_long_wavelengths": 2.58, "electronic_permittivity": 6.65, "refractive_index_at_589_nm": 2.97, "refractive_index_at_589_nm_by_polarisation": {"perpendicular to the ab plane": 2.72, "at 3° from b": 2.99, "at 3° from a": 3.19}, "birefringence_at_long_wavelengths": 0.245, "birefringence_at_589_nm": 0.471, "abbe_number": null, "onset_of_direct_absorption_at_1_per_μm_eV": 1.75, "onset_above_band_gap_eV": 0.34, "onset_of_direct_absorption_at_10_per_μm_eV": 2.31, "direct_absorption_at_589_nm_per_μm": 4.1, "efficiency_of_an_ideal_solar_cell_0.5_μm_thick_by_direct_absorption_percent": 22.8}, "ground_state": {"method": "r²SCAN", "program": "dft", "energy_above_hull_meV_per_atom": 7, "magnetic_order": "antiferromagnetic"}, "notes_on_the_results": {"notes": ["Every transition is moved up by 0.73 eV, which makes the least direct gap 1.55 eV, as in HSE06. The band gap in HSE06 is 1.41 eV, and without phonons nothing is absorbed between the two.", "The transition across r²SCAN's least direct gap is forbidden or nearly so: its Kane energy 2|p|²/m is under 0.01 eV. The first transition at that point whose mean Kane energy is 1 eV or more lies 1.91 eV higher.", "Some polarisation reaches 1 per μm at 1.62 eV, and at 1.90 eV all of them do, a spread of 0.28 eV. The first polarisation lies along b and the last at 7° from c, 88° apart.", "Up to 9 eV, the mean ε₂, smoothed by 0.1 eV, has peaks of 7.1 at 4.3 eV and 6.4 at 6.6 eV.", "Light of 589 nm lies above the direct gap, so the index there is the real part of a complex one, which we haven't tested and which can change fast with the wavelength. The mean index doesn't rise from 656 nm to 486, where it is 2.92 and 2.80, so it has no Abbe number.", "Sunlight (AM1.5G) offers 32.6 mA/cm² above the band gap of 1.41 eV, of which a film 500 nm thick on a mirror, with no reflection at its front, absorbs 22.5 by direct transitions. With only the radiative loss of a perfect absorber with that gap, a film's efficiency would be 22.8%."]}, "run_times": {"this_property": ["HSE06 single point with band energies (18 atoms, 3×3×3 k-mesh, bands at 8 k-points, spin-polarised): 15 min on 32 vCPUs (Intel Xeon).", "PBEsol+U single point, 2 runs (18 atoms, 8 k-points, spin-polarised): 5.9 to 9.2 min each on 4 vCPUs (Intel Xeon).", "PBEsol+U search for the lowest filling of the orbitals (18 atoms, 8 k-points, spin-polarised, light settings): 17 min on 4 vCPUs (Intel Xeon).", "HSE06 single point with band energies, with its SCF unconverged, 2 runs (18 atoms, 3×3×3 k-mesh, bands at 8 k-points, spin-polarised): 6.5 to 9.0 min each on 32 vCPUs (Intel Xeon).", "r²SCAN single point with independent-particle optics, with its SCF unconverged, 2 runs (18 atoms, 120 k-points, spin-polarised): 8.8 min (1 k-point for the optics, 51 empty bands) and 12 min (105 empty bands) on 16 vCPUs (Intel Xeon).", "r²SCAN single point with independent-particle optics, 2 runs (18 atoms, 120 k-points, spin-polarised): 12 min (1 k-point for the optics, 51 empty bands) and 37 min (105 empty bands, k·p interpolation between the k-points) on 32 vCPUs (Intel Xeon).", "Together these used 50 vCPU-hours."]}}